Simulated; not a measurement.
{"formula": "V5Mn", "space_group": "C2/m", "property": "magnetocrystalline anisotropy and orbital moments", "method": {"name": "r²SCAN with spin–orbit coupling, in the projected form, by second variation, summed by tetrahedra, without the spins' canting", "program": "dft", "known_error": "On 20 ferromagnetic metals in our tests, given their measured structures and orders, it had the measured easy direction for 16 and the anisotropy constant within a factor of two for 10, but another order can reverse its sign. r²SCAN has no unique form for spins that can tilt. On 60 random magnets with small cells, in the DFT code but with smearing, older PAW data and coarser k-meshes, the spin–orbit part in its multicollinear form, which we trust less, differed from the projected form's by a median of 21%, and had the other sign for 6."}, "notes": ["The anisotropy is for 0 K, and includes the dipolar energy. We haven't tested the orbital moments against measurements."], "caution": "The crystal's structure or ground state is in some doubt; see the notes after the results.", "values": {"anisotropy_constant_MJ_per_m3": 0.0067, "anisotropy_energy_meV_per_magnetic_atom": 0.0011, "easy_axis": "[1 0 −3]", "hard_axis": "[0.85 0 1]", "direction_is_clear_of_the_k_point_error": false, "orbital_moments_μB": {"spins along [1 0 −3]": {"V2": -0.012, "V3": -0.006, "Mn": 0.007}, "spins along b": {"V2": -0.013, "V3": -0.007, "Mn": 0.008}}}, "structure": {"cell": {"a": 9.44, "b": 2.93, "c": 5.915, "beta": 110.48}, "sites": [["V", "2a", 0, 0, 0], ["V", "4i", 0.3371, 0, 0.1761], ["V", "4i", 0.3371, 0, 0.6649], ["Mn", "2c", 0, 0, 0.5]], "relaxed_in": "r²SCAN", "starting_structure": "a calculated one from the Alexandria database"}, "ground_state": {"method": "r²SCAN", "program": "dft", "energy_above_hull_meV_per_atom": null, "magnetic_order": "antiferromagnetic", "kind_of_order_is_decided_in_this_method": false}, "notes_on_the_results": {"notes": ["In the calculated order, spins are opposed in all of the Mn–V2 pairs at 2.47 Å and in all of the V2–V2 pairs at 2.61 Å. An element's sites are numbered as they come in the structure. The real crystal's pattern can be another.", "Spin–orbit coupling is added to the collinear state by second variation. In r²SCAN the spin moments within atomic spheres are V2 ±0.64, V3 ±0.31, Mn ±1.20 μB. The magnetic atoms are taken to be those of V2 and Mn.", "The easiest direction comes out as [1 0 −3]. Spins along b cost 0.0011 meV per magnetic atom more, and along [0.85 0 1], the hardest, 0.0110. The barrier between the first two is K = 0.0067 MJ/m³, to within about 0.0046 from the k-points and how they are summed. K is too near its error, so which direction is easier isn't settled.", "In meV per magnetic atom, the energy along b less that along [1 0 −3] is made of +0.0042 from spin–orbit coupling in second variation with smearing, −0.0015 from removing the smearing and −0.0017 from the dipolar fields between the atoms (without a sample's shape). Half the change in each element's spin–orbit energy is V +0.0017, Mn +0.0025. That splits what two elements cause together equally between them, and would add up to the first part if second order were exact.", "Orbital moments are means over a site's atoms, projected on orthogonalised (Löwdin) atomic orbitals, in second variation, and positive where parallel to the atom's spin.", "The dipolar part is summed over the spin density of the run without spin–orbit coupling. It leaves out each atom's field on itself, taking an atom to be all the points that lie nearest to it. With touching spheres as the atoms, it would be −0.0015 meV per magnetic atom, in place of −0.0017.", "In its projected form, r²SCAN sees the spin density only along the direction that is being tested, so a tilt of the spins away from that direction has no exchange field. Symmetry lets the spins cant when they lie along some of these directions. The projected form leaves out the energy of that canting, which can exceed the whole anisotropy, and reverse its sign.", "The finest k-mesh has 2,592 points. The directions' energies are summed on it by tetrahedra, which have no smearing but converge more slowly with the k-mesh. The density, the spin and orbital moments and the elements' shares have a Gaussian smearing of 0.1 eV. The PAW data and the cutoff, of 528 eV, are the defaults of the DFT code.", "The remaining notes are on the crystal's structure and ground state.", "The magnetic order is undecided, since the lowest states are too close to rank with confidence. Only some starts reach its moments, and DFT often gives such a metal moments that the real one lacks, so this one's may not be real.", "The energy above the hull isn't given."]}, "run_times": {"this_property": ["r²SCAN single point (12 atoms, 324 k-points, spin-polarised): 44 s on 8 vCPUs (Intel Xeon).", "NumPy and SciPy, dipolar sum over the spin density: 5 s on 8 vCPUs (Intel Xeon).", "r²SCAN single point with force-theorem magnetic anisotropy, continued from the converged state (12 atoms, 324 k-points, 2,592-point k-mesh for the non-self-consistent bands, spin-polarised): 7.1 min on 8 vCPUs (Intel Xeon).", "Together these used 64 vCPU-minutes."]}}